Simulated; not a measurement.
{"formula": "Cs2U2TiS6", "space_group": "C2/m", "property": "band gap", "method": {"name": "HSE06, without phonons or spin–orbit coupling", "program": "dft", "known_error": "We have no test on such magnets, and in our tests on four magnetic dioxides of actinides HSE06 missed the measured gap by 0.3 eV on average."}, "notes": ["The least direct gap is taken within one spin.", "HSE06 can hold up moments and open a false gap in a compound that is really a metal, as many with one d electron or a mixed valence are.", "HSE06 with spin–orbit coupling isn't set up here for magnets.", "Spin–orbit coupling, which is left out, splits a partly filled f shell, and may change this gap markedly.", "Coordinates of k are in the reciprocal axes of the conventional cell.", "The remaining notes are on the crystal's structure and ground state.", "A partly filled 5f shell has several states in r²SCAN, and a calculation can end in one that is up to 0.1 eV per atom above the lowest, with another gap and another ranking of the magnetic orders.", "The ground state's moments on uranium are the spins alone, without the orbital moments that spin–orbit coupling brings. The real moments on uranium, and their order, may be quite different, or they may vanish.", "r²SCAN puts the filled 5f levels of uranium too high and the empty ones too low, which can close a gap, and then makes its magnetic order unreliable.", "Without a U, r²SCAN+rVV10 can turn an insulating sulfide or selenide with moments into a metal, as r²SCAN did GaV₄S₈ in our tests, though most such metals had no gap in HSE06 either.", "r²SCAN+rVV10 can give a metal moments that are too large, or that the real one lacks, and can choose the wrong order."], "caution": "The crystal's structure or ground state is in some doubt; see the notes after the results.", "values": {"band_gap_eV": 0.38, "gap_type": "indirect", "valence_top_at": "zone-boundary point k = (0, 1, 0.5)", "conduction_bottom_at": "zone-boundary point k = (0.5, 0.5, −0.5)", "least_direct_gap_eV": 0.62, "least_direct_gap_at": "zone-boundary point k = (0.5, 0.5, −0.5)", "band_gap_with_spin_orbit_eV": null}, "structure": {"cell": {"a": 6.827, "b": 11.584, "c": 8.492, "beta": 105.63}, "sites": [["Cs", "4g", 0, 0.1683, 0], ["U", "4h", 0, 0.3317, 0.5], ["Ti", "2c", 0, 0, 0.5], ["S", "4i", 0.2522, 0, 0.327], ["S", "8j", 0.2202, 0.1566, 0.6787]], "relaxed_in": "r²SCAN+rVV10", "starting_structure": "a calculated one from the Alexandria database"}, "ground_state": {"method": "r²SCAN+rVV10", "program": "dft", "energy_above_hull_meV_per_atom": 51, "band_gap_eV": 0.0, "band_gap_with_spin_orbit_eV": 0.0, "magnetic_order": "ferromagnetic", "kind_of_order_is_decided_in_this_method": false}, "notes_on_the_results": {"notes": ["Both edges belong to the majority spin.", "HSE06 was started in more than one way, since it can stay in whichever state of an open shell it begins with.", "The run that is given began from a filling of the orbitals that a search in PBEsol+U had found, with a U on the d or f orbitals in its semilocal first stage alone.", "It ends 1.0 meV per atom below the state that HSE06 reaches from r²SCAN+rVV10's moments alone, on the same structure.", "Another state of the electrons lies only 1.0 meV per atom above this one in HSE06, and has a gap of about 0.6 eV, so the result hangs on a very small difference in energy.", "The remaining notes are on the crystal's structure and ground state.", "The magnetic order is undecided, since the lowest states are too close to rank with confidence."]}, "run_times": {"this_property": ["HSE06 single point with band energies, 2 runs (11 atoms, 48 k-points, spin-polarised): 7.0 min (bands at 10 k-points) and 14 min (bands at 8 k-points) on 16 vCPUs.", "HSE06 single point with band energies (11 atoms, 48 k-points, bands at 10 k-points, spin-polarised): 7.9 min on 32 vCPUs (Intel Xeon).", "PBEsol+U single point, 2 runs (11 atoms, 12 k-points, spin-polarised): 18 s to 3.0 min each on 4 vCPUs (Intel Xeon).", "PBEsol+U search for the lowest filling of the orbitals (11 atoms, 12 k-points, spin-polarised, light settings): 87 s on 4 vCPUs (Intel Xeon).", "Together these used 10 vCPU-hours."]}}